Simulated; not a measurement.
{"formula": "HfTi4Bi4", "space_group": "I4/m", "property": "surface energy and work function", "of": {"face": "(3 1 0)", "termination": "Bi, with Ti at 0.35 Å, Bi at 1.09 Å and Ti at 2.10 Å beneath it as cut"}, "method": {"name": "r²SCAN on a slab", "program": "dft", "known_error": "In our r²SCAN tests on four faces of Fe and Ni, work functions were 0.25 to 1.0 eV too low, and Fe's mean surface energy matched measurement; other magnets' are untested."}, "notes": ["The slab was started in the crystal's magnetic order, and no other was tried at the face.", "The surface stress is rough: in our test on one face of a metal, it went from 0.8 to 1.9 N/m with the mesh and the thickness.", "The moments are sizes, for each element's outermost atoms, however deep those lie. Each is within a sphere whose radius is about 0.4 of its atom's shortest bond, so a change in that bond at the face changes the value by that alone.", "The cut isn't flat, but goes round some atoms.", "The cut breaks 9.3 Ti–Bi (2.88 Å) bonds per nm², for the two new faces together.", "The slab is bare and stoichiometric. A learned potential (PET-OMat) chose its cut and starting positions, from which r²SCAN relaxed it. A reconstruction may have been missed, and no other thickness was tried.", "The values leave out spin–orbit coupling.", "The remaining notes are on the crystal's structure and ground state.", "r²SCAN can give a metal moments that are too large, or that the real one lacks, and can choose the wrong order."], "values": {"surface_energy_J_per_m2": 0.61, "work_function_eV": 4.03, "tensile_surface_stress_averaged_over_directions_N_per_m": 0.3, "outer_atoms_move_out_from_slab_middle_A": {"Bi": -0.02}, "moment_within_spheres_of_topmost_atoms_μB": {"Ti": 0.6, "Hf": 0.29}, "their_moment_within_spheres_in_the_crystal_μB": {"Ti": 0.88, "Hf": 0.34}}, "structure": {"cell": {"a": 10.719, "c": 3.816}, "sites": [["Hf", "2a", 0, 0, 0], ["Ti", "8h", 0.3118, 0.381, 0], ["Bi", "8h", 0.0614, 0.283, 0]], "relaxed_in": "r²SCAN", "starting_structure": "a calculated one, made by putting other elements into a structure from the Materials Project or the Crystallography Open Database and relaxing it with the learned potential PET-OMat", "slab": {"atoms": 36, "thickness_A": 13.6, "surface_cell": {"a": 3.82, "b": 17.05, "gamma": 83.6}}}, "ground_state": {"method": "r²SCAN", "program": "dft", "energy_above_hull_meV_per_atom": 4, "magnetic_order": "ferromagnetic"}, "run_times": {"this_property": ["The learned potential PET-OMat, first guess at the structure, which DFT may not use (9 atoms): 8 s on 4 vCPUs (Intel Xeon).", "The learned potential PET-OMat, screening and relaxations of candidate slabs, 3 runs (at most 96 atoms): from 19 s (1 face) to 3.6 min (14 faces) on 16 vCPUs, summing to 4.8 min.", "r²SCAN relaxation in a fixed cell, 3 runs (spin-polarised, cell with vacuum): from 66 s (18 atoms, 40 k-points, 5 steps) to 3.4 min (36 atoms, 30 k-points, 4 steps) on 16 vCPUs, summing to 5.8 min.", "r²SCAN single point, 2 runs (spin-polarised): 3.0 min (9 atoms, 945 k-points) and 4.9 min (18 atoms, 105 k-points, cell with vacuum) on 4 vCPUs.", "r²SCAN single point, 3 runs (spin-polarised): from 51 s (18 atoms, 90 k-points, cell with vacuum) to 4.4 min (36 atoms, 60 k-points, cell with vacuum) on 16 vCPUs, summing to 8.0 min.", "r²SCAN single point (9 atoms, 1,200 k-points, spin-polarised): 6 s on one H100 GPU.", "Together these used 5.5 vCPU-hours and 6 s of an H100.", "These runs were for 3 cuts of its faces together."]}}